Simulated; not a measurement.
{"formula": "NaEuW2O8", "space_group": "I-4", "property": "refractive index and optical absorption", "method": {"name": "r²SCAN by independent particles, moved to HSE06's gap, without excitons, local fields, phonons or spin–orbit coupling", "program": "dft", "known_error": "We have no test on magnets, and in our tests on 54 other crystals with direct gaps over 1.2 eV, it missed the refractive index measured below the gap by 3% on average."}, "notes": ["Spin–orbit coupling, which is left out, splits a partly filled f shell, and may change the gap and this spectrum markedly.", "The onsets share the error of HSE06's gap. We have no test on trivalent europium, whose empty 4f level may set the gap, and in our tests on three chalcogenides of divalent europium, whose gaps start from 4f levels, HSE06 was 1 to 1.5 eV narrower than the measured gap.", "The remaining notes are on the crystal's structure and ground state.", "r²SCAN puts Eu's filled 4f levels too high, which narrows the gap of a compound of divalent Eu or closes it, and its volume can be 5% too small. It also binds trivalent Eu too weakly, by about 0.6 eV for each Eu atom beyond its usual error, in our test against measurement.", "Beside the open 4f shell of trivalent Ce, Eu or Yb, the gap in r²SCAN usually opens at the 4f levels, and was 4 to 8 times too narrow in our tests on five oxides.", "r²SCAN can choose the wrong magnetic order, or give one to a crystal that really has none."], "caution": "Some of these results are doubtful; see the notes after them.", "values": {"refractive_index_at_long_wavelengths": 1.96, "electronic_permittivity": 3.84, "refractive_index_at_589_nm": 2.01, "refractive_index_at_589_nm_by_polarisation": {"across c": 2.02, "along c": 1.97}, "birefringence_at_long_wavelengths": 0.042, "birefringence_at_589_nm": 0.049, "abbe_number": 22, "onset_of_direct_absorption_at_1_per_μm_eV": 3.17, "onset_above_band_gap_eV": 0.05, "onset_of_direct_absorption_at_10_per_μm_eV": 3.32, "direct_absorption_at_589_nm_per_μm": 0, "efficiency_of_an_ideal_solar_cell_0.5_μm_thick_by_direct_absorption_percent": 3.0}, "structure": {"cell": {"a": 5.256, "c": 11.28}, "sites": [["Na", "2a", 0, 0, 0], ["Eu", "2c", 0, 0.5, 0.25], ["W", "2b", 0, 0, 0.5], ["W", "2d", 0, 0.5, 0.75], ["O", "8g", 0.149, 0.2387, 0.4108], ["O", "8g", 0.1599, 0.7398, 0.8344]], "relaxed_in": "r²SCAN", "starting_structure": "a guess, made by putting other elements into a known structure and scaling its cell"}, "ground_state": {"method": "r²SCAN", "program": "dft", "energy_above_hull_meV_per_atom": 0, "magnetic_order": "ferromagnetic", "kind_of_order_is_decided_in_this_method": false}, "notes_on_the_results": {"notes": ["Every transition is moved up by 2.54 eV, which makes the least direct gap 3.11 eV, as in HSE06. That is also its band gap.", "The transition across r²SCAN's least direct gap, at Γ, is forbidden or nearly so: its Kane energy 2|p|²/m is under 0.01 eV. No transition at that point up to 3.0 eV higher has a mean Kane energy of 1 eV.", "The polarisations' onsets lie close together: their spread, from where one reaches 1 per μm to where all do, is 0.02 eV.", "Up to 10 eV, the mean ε₂, smoothed by 0.1 eV, has peaks of 1.3 at 3.4 eV, 0.36 at 4.6 eV and 6.1 at 8.0 eV.", "Sunlight (AM1.5G) offers 1.3 mA/cm² above the band gap of 3.11 eV, of which a film 500 nm thick on a mirror, with no reflection at its front, absorbs 1.2. With only the radiative loss of a perfect absorber with that gap, a film's efficiency would be 3.0%. That is as uncertain as the absorption near the edge.", "The shift exceeds the gap that it corrects, so the strength of the absorption near the edge is uncertain. Where that absorption is strong, the index is uncertain too, even at long wavelengths. In a magnet one shift for all transitions is crude, and those within an ion's own shell, which colour many such crystals, are missing. If p, d or f levels of W form a band edge, spin–orbit coupling mixes them, which can brighten a weak or forbidden transition, though not one that parity forbids. r²SCAN misplaces the f levels of Eu, so the transitions from or to them are unreliable.", "The remaining notes are on the crystal's structure and ground state.", "Its Eu has a moment of about 6 μB, which marks it as trivalent, or nearly so. The real trivalent ion has no moment in its ground state, since its orbital moment, which is left out here, cancels its spin. r²SCAN also puts its one empty majority-spin 4f level at or just above the Fermi level, which closes any real gap or makes it far too narrow.", "The magnetic order is undecided, since the lowest states are too close to rank with confidence."]}, "run_times": {"this_property": ["HSE06 single point (12 atoms, 4×4×4 k-mesh, spin-polarised): 46 s on 16 vCPUs (Intel Xeon).", "r²SCAN single point with independent-particle optics (12 atoms, 256 k-points, 111 bands, k·p interpolation between the k-points, spin-polarised): 2.2 min on 4 vCPUs (Intel Xeon).", "r²SCAN single point with independent-particle optics (12 atoms, 256 k-points, 1 k-point for the optics, 38 empty bands, spin-polarised): 2.4 min on 4 vCPUs (Intel Xeon).", "Together these used 31 vCPU-minutes."]}}